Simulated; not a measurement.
{"formula": "MgGa2GeN4", "space_group": "I-42m", "property": "point defect", "of": {"defect": "Ge vacancy"}, "method": {"name": "HSE06 supercell at one k-point, with the atoms held where r²SCAN left them after a search in PBEsol, and corrected for its size", "program": "VASP 6.6.1, with our DFT code for the band gap and the permittivities, and pydefect 0.10.1 for the correction", "known_error": "This sort of defect wasn't checked systematically, but donors' levels deeper than 0.1 eV were 0.3 eV from measured ones on average, and anion vacancies' 0.5 eV."}, "notes": ["Charges from +4 to −4 were calculated, in a supercell of 80 atoms whose images lie 9.9 Å apart. There, at one mean-value k-point, away from Γ, VASP relaxed 58 defect structures with PBEsol, and then, with r²SCAN, the best at each charge that the defect held. A relaxation stops, often at its first step in the second functional, once it is predicted to gain under 4 meV more in the first or 8 meV in the second, and that gain is counted. One that runs out of steps may have up to 50 meV left. The size correction (after Kumagai and Oba) uses a static permittivity of 9.1 to 9.7 by axis.", "At a charge of −2 or above, the vacancy's holes can bond the anions around it in many ways. So further starting structures brought those anions together, or moved one towards the empty site. The most promising new structures, if any, were also relaxed in r²SCAN, and count where it finds them clearly lower. A still lower one isn't ruled out.", "The remaining notes are on the crystal's structure and ground state.", "The gap in r²SCAN is typically 20 to 30% too narrow, by our tests."], "caution": "Some of these results are doubtful; see the notes after them.", "values": {"host_band_gap_eV": 3.43, "stable_charges": null, "transition_levels": [{"charges": "+4/+3", "above_valence_band_eV": 0.7, "below_conduction_band_eV": 2.73}, {"charges": "+3/+2", "above_valence_band_eV": 0.79, "below_conduction_band_eV": 2.63}, {"charges": "+2/+1", "above_valence_band_eV": 1.26, "below_conduction_band_eV": 2.17}, {"charges": "+1/0", "above_valence_band_eV": 2.06, "below_conduction_band_eV": 1.37}, {"charges": "0/-1", "above_valence_band_eV": null, "below_conduction_band_eV": null}, {"charges": "-1/-2", "above_valence_band_eV": null, "below_conduction_band_eV": null}, {"charges": "-2/-3", "above_valence_band_eV": null, "below_conduction_band_eV": null}]}, "structure": {"cell": {"a": 4.574, "c": 8.815}, "sites": [["Mg", "2a", 0, 0, 0], ["Ga", "4d", 0, 0.5, 0.25], ["Ge", "2b", 0, 0, 0.5], ["N", "8i", 0.2319, 0.2319, 0.3742]], "relaxed_in": "r²SCAN", "starting_structure": "a calculated one from the Alexandria database"}, "ground_state": {"method": "r²SCAN", "program": "our DFT code", "energy_above_hull_meV_per_atom": 24, "magnetic_order": "none"}, "notes_on_the_results": {"notes": ["VASP then ran HSE06 on nine of the defect's structures and on the perfect cell, with the atoms held. Those are the states that were stable in r²SCAN or might become so, and the hybrid hasn't tested any other charge. The valence-band top is the perfect cell's highest level, moved by r²SCAN's step from its k-point to the true top, and the gap of 3.4 eV is HSE06's by our DFT code.", "A hybrid can put a charge's structures and spins in another order than r²SCAN does, and tends to favour bonds between anions. So any other one that r²SCAN had relaxed was to be repeated too, if by r²SCAN's differences of energy it would come within 0.2 eV of being stable in HSE06, or within 0.8 eV where it has more such bonds than r²SCAN's choice. That added one run, at a charge of −1, but that changes none of the stable states.", "The level (+4/+3) lies 0.70 eV above the valence-band top and 2.73 eV below the conduction-band bottom. (+3/+2) lies 0.79 eV above the valence-band top and 2.63 eV below the conduction-band bottom. (+2/+1) lies 1.26 eV above the valence-band top and 2.17 eV below the conduction-band bottom. (+1/0) lies 2.06 eV above the valence-band top and 1.37 eV below the conduction-band bottom.", "At a charge of −3, with one unpaired electron and 59% of the atoms' spin on one N, its 4 nearest N (at first 1.87 Å away) move about 0.15 Å outwards. At a charge of −2, with two unpaired electrons and 85% of the atoms' spin on four N, its 4 nearest N (at first 1.87 Å away) move about 0.15 Å outwards. At a charge of −1, with three unpaired electrons and 86% of the atoms' spin on four N, its 4 nearest N (at first 1.87 Å away) move about 0.2 Å outwards. At a charge of 0, one N atom nearby moves 2.1 Å, into the empty site, and then has 3 N at 1.51 to 1.55 Å. At a charge of +1, with one unpaired electron and 53% of the atoms' spin on one N, one N atom nearby moves 2.3 Å, into the empty site, and then has 3 N at 1.44 Å.", "At a charge of −3, HSE06 leaves a force of 1.1 eV/Å, net of any in the perfect cell, on an atom, so that state might gain up to some tenths of an eV by relaxing.", "Each charge's spin was chosen at a k-point that splits degenerate levels, and in PBEsol unless another came close there, so a higher one may be the true one. At a charge of 0 and +1 it has in effect become N on Ge's site beside a vacancy of N. No barrier to that change was calculated, so a plain vacancy may persist, with other levels. Only the nearest neighbours are listed, so longer bonds may be left out.", "The study in r²SCAN has these doubts, which the hybrid hasn't tested. With the Fermi level at the conduction-band bottom, Ga on Ge's site and a distant vacancy of Ga together cost 3.2 eV less, so there this vacancy may turn into such a pair.", "The charge +3 is stable by only 0.05 eV, which is within this method's error, so it may not be stable at all. HSE06 often makes so wide a gap too narrow, by a few tenths of an eV or, in the widest, by over 2 eV, so levels may lie further from one edge or both than is given, and one just inside the true gap may be missed.", "Separate calculations, on this crystal or similar ones, suggest that, at a charge of −3 or −4, the vacancy may have a lower structure than this search found, in which an atom of another element has left its own site for the empty one. So the values that this is estimated to change most aren't given, and others may be off by some tenths of an eV. The other values and notes are for the structures that were found, which may persist behind a barrier that wasn't calculated."]}, "run_times": {"this_property": ["Our DFT code, r²SCAN single point (8 atoms, 5×5×5 k-mesh): 6 s on 4 vCPUs (AMD EPYC).", "Our DFT code, HSE06 single point with band energies (8 atoms, 5×5×5 k-mesh, bands at 1 k-point): 22 s on 16 vCPUs (AMD EPYC).", "Our DFT code, r²SCAN single point with band energies (8 atoms, 245 k-points, bands at 4 k-points): 7 s on 4 vCPUs (AMD EPYC).", "Our DFT code, r²SCAN DFPT Γ-point phonons, permittivity and Born charges with their ground state (8 atoms, 147 k-points, further k-points of its own for the field's response): 18 s on 16 vCPUs (AMD EPYC).", "pydefect, finite-size charge corrections, 71 runs: 2 to 4 s each on 4 vCPUs, summing to 3.1 min.", "Its runs, timed or not, include those on the perfect crystal, and the semilocal search for the defect's structures."]}}